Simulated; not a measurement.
{"formula": "Sc2NiCuGa4", "space_group": "Amm2", "property": "plasma frequency and Fermi velocity", "method": {"name": "r²SCAN", "program": "The DFT code and BoltzTraP2 26.3.1", "known_error": "In our tests on 28 metals, its plasma frequencies missed the measured ones by 13% in the median and were mostly too high, most of all in the magnets Fe and FeSn, at 1.7 and 2.6 times the measured."}, "notes": ["BoltzTraP2 interpolated the bands from 308 irreducible k-points. The sums over the Fermi surface are at 300 K, without spin–orbit coupling. The plasma frequency is Drude's, unscreened. All electrons are taken to have one mean free path λ, which isn't calculated. Correlations that make electrons heavier are left out."], "structure": {"cell": {"a": 6.37, "b": 4.07, "c": 9.568}, "sites": [["Sc", "2a", 0, 0, 0], ["Sc", "2b", 0.5, 0, 0.156], ["Ni", "2a", 0, 0, 0.2816], ["Cu", "2b", 0.5, 0, 0.8714], ["Ga", "4c", 0.1973, 0, 0.7103], ["Ga", "4c", 0.2972, 0, 0.4425]], "relaxed_in": "r²SCAN", "starting_structure": "a calculated one from the Open Quantum Materials Database"}, "values": {"plasma_frequency_eV": 3.38, "rms_fermi_velocity_1e5_m_per_s": 5.23, "resistivity_times_mean_free_path_1e-16_ohm_m2": 24.0, "lowest_plasma_frequency_eV": 2.46, "highest_plasma_frequency_eV": 3.91, "resistivity_times_mean_free_path_along_best_axis_1e-16_ohm_m2": 17.7, "resistivity_times_mean_free_path_along_worst_axis_1e-16_ohm_m2": 40.2}, "ground_state": {"method": "r²SCAN", "program": "dft", "energy_above_hull_meV_per_atom": 0, "magnetic_order": "none"}, "notes_on_the_results": {"notes": ["The plasma frequency is 3.91 eV along b, 3.61 along c and 2.46 along a, with a root mean square of 3.38. On their own k-mesh, these sums have 0.25 states per eV and atom at the Fermi level.", "The resistivity times λ is 17.7 × 10⁻¹⁶ Ω m² along b, 22.9 along c and 40.2 along a, with a harmonic mean of 24.0."]}, "run_times": {"this_property": ["r²SCAN single point with band energies (8 atoms, 360 k-points, bands at 108 k-points): 29 s on 4 vCPUs (AMD EPYC).", "r²SCAN single point with band energies, 2 runs (8 atoms, 360 k-points): 15 s (bands at 320 k-points) and 19 s (bands at 308 k-points) on 16 vCPUs (AMD EPYC).", "BoltzTraP2, band interpolation and Boltzmann transport, 2 runs (8 atoms, 6 bands): 5 s (108 irreducible k-points) and 5 s (308 irreducible k-points) on 4 vCPUs (AMD EPYC).", "Together these used 12 vCPU-minutes."]}}